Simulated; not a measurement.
{"formula": "CaAg2SnF8", "space_group": "P2/m", "property": "large polarons", "method": {"name": "r²SCAN, by Fröhlich's model and Feynman's solution of it, from the band masses, the Born charges and the vibrations at Γ", "program": "dft", "known_error": "In our tests on six simple semiconductors and halides, the electrons' coupling lay within 20% of the value that follows from measurements in five (listed by Devreese, arXiv:cond-mat/0004497) and was half of it in CuCl (whose measured phonon we took from memory), and holes, edges of d or f bands and compounds of Pb, Bi or Po weren't tested."}, "notes": ["Spin–orbit coupling is left out. Where an edge is made of the levels of Sn, other than s levels, it can change that carrier's mass severalfold, and the other values change with the mass.", "Masses are in electron masses, at the polar phonons' energy from each band edge, and α is the Fröhlich coupling. The model leaves out short-range forces, which can trap a carrier whatever its α.", "Here k is in the reciprocal vectors of the cell that is given.", "The remaining notes are on the crystal's structure and ground state.", "r²SCAN puts Cu's and Ag's filled d levels too high, so such a compound's gap is typically 1 to 2 eV too narrow, and can close."], "caution": "Some of these results are doubtful; see the notes after them.", "values": {"electron_frohlich_coupling": null, "electron_polaron_binding_meV": null, "electron_polaron_mass_m_e": null, "hole_frohlich_coupling": null, "hole_polaron_binding_meV": null, "hole_polaron_mass_m_e": null, "mean_longitudinal_polar_phonon_meV": null}, "structure": {"cell": {"a": 4.16, "b": 7.267, "c": 5.762, "beta": 96.02}, "sites": [["Ag", "2i", 0, 0.2436, 0], ["Ca", "1g", 0.5, 0, 0.5], ["Sn", "1h", 0.5, 0.5, 0.5], ["F", "2m", 0.0295, 0, 0.2724], ["F", "2n", 0.0888, 0.5, 0.2952], ["F", "4o", 0.4119, 0.2863, 0.7035]], "relaxed_in": "r²SCAN", "starting_structure": "a calculated one from the Alexandria database"}, "ground_state": {"method": "r²SCAN", "program": "dft", "energy_above_hull_meV_per_atom": 77, "magnetic_order": "none"}, "notes_on_the_results": {"notes": ["A vibration at Γ is imaginary, at 61i cm⁻¹, so the crystal would distort. That vibration's kinetic energy is 49% Ca and 44% F.", "ε∞ is 2.52. What follows is for the undistorted crystal, and leaves out any vibration that stays imaginary with the long wave's own field. By the others, 1/ε∞ − 1/ε₀, as a mean over directions, is 0.369. The longitudinal polar modes that screen most lie between 5 and 70 meV. One mean stands for them only roughly. Of all this, only ε∞ counts as a value.", "Electrons, at Γ: the conductivity mass is 0.56, and α uses ⟨√m⟩² = 0.57. Summed over the polar modes, α is 7.69, and with a mean phonon of 22 meV the length √(ħ/2mω) is 17.3 Å. The polaron is bound by 206 meV, and its mass is 14. The polaron's binding and mass are unsure, since so strongly coupled a carrier may well trap itself and hop, which a large polaron's model doesn't describe. None of these numbers for the electrons counts as a value, since the crystal would distort.", "Holes, at the zone-boundary point k = (0.5, 0, 0): the conductivity mass is 11, and α uses ⟨√m⟩² = 15. Summed over the polar modes, α is 39.95, and with a mean phonon of 23 meV the length √(ħ/2mω) is 3.4 Å. The polaron is bound by 3880 meV, and its mass is 1500000. With the band's anisotropy, the coupling is taken to add to the polaron's mass as α = 50.99 would in a round band. By direction and band, the masses run from about 7.3 to 140 or more, so one mass stands for them only roughly. The polaron's binding and mass are unsure, since so strongly coupled a carrier may well trap itself and hop, which a large polaron's model doesn't describe. None of these numbers for the holes counts as a value, since the crystal would distort.", "The remaining notes are on the crystal's structure and ground state.", "The crystal's relaxation moved far from the starting structure."]}, "run_times": {"this_property": ["r²SCAN DFPT Γ-point phonons, permittivity and Born charges with their ground state (12 atoms, 90 k-points, further k-points of its own for the field's response): 34 s on 16 vCPUs (AMD EPYC).", "r²SCAN single point with band energies, 2 runs (12 atoms, 48 k-points, bands at 105 k-points): 6 to 7 s each on 16 vCPUs.", "Together these used 13 vCPU-minutes."]}}